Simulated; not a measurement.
{"formula": "HfO2", "space_group": "Pbcn", "property": "infrared spectrum", "method": {"name": "r²SCAN, from the harmonic vibrations at Γ and the Born charges", "program": "dft", "known_error": "In our tests of r²SCAN on 200 measured infrared and Raman lines of 41 crystals, half of the frequencies were within 1.6% and nine in ten within 7%, soft ones worst, but no intensity was compared with a measurement."}, "notes": ["By symmetry, the optical modes are 4Ag + 5B1g + 4B2g + 5B3g, seen in Raman spectra alone; 4B1u + 3B2u + 4B3u, seen in infrared spectra alone; and 4Au, seen in neither.", "Only a few kinds of bond are examined in naming a mode's motion, so it may also stretch others.", "The lines are at their harmonic, transverse frequencies. Stability away from Γ wasn't calculated. Intensities are areas, averaged over directions and for a mole of the formula as it's written. A relative one has the largest as 100, and is null where symmetry forbids the line. Brackets give the direction of the field that is absorbed. Only the main shares of the kinetic energy are given.", "The values leave out spin–orbit coupling.", "The remaining notes are on the crystal's structure and ground state.", "The gap in r²SCAN is typically 20 to 30% too narrow, by our tests."], "structure": {"cell": {"a": 4.904, "b": 5.741, "c": 5.223}, "sites": [["Hf", "4c", 0, 0.1779, 0.25], ["O", "8d", 0.2253, 0.1072, 0.5778]], "relaxed_in": "r²SCAN", "starting_structure": "a calculated one from the Alexandria database"}, "values": {"infrared_active_lines": 11, "strongest_line_cm-1": 442, "its_intensity_km_per_mol": 709, "total_intensity_km_per_mol": 3555, "highest_polar_longitudinal_frequency_cm-1": 753, "lines": [{"frequency_cm-1": 105, "symmetry": "Ag", "relative_intensity": null, "raman_active": true, "kinetic_energy": "Hf 94%"}, {"frequency_cm-1": 106, "symmetry": "B3g", "relative_intensity": null, "raman_active": true, "kinetic_energy": "Hf 95%"}, {"frequency_cm-1": 128, "symmetry": "B1g", "relative_intensity": null, "raman_active": true, "kinetic_energy": "Hf 99%"}, {"frequency_cm-1": 152, "symmetry": "B3u (∥ a)", "relative_intensity": 0, "raman_active": false, "kinetic_energy": "Hf 97%"}, {"frequency_cm-1": 157, "symmetry": "B1g", "relative_intensity": null, "raman_active": true, "kinetic_energy": "Hf 98%"}, {"frequency_cm-1": 158, "symmetry": "B1u (∥ c)", "relative_intensity": 11, "raman_active": false, "kinetic_energy": "O 69%, Hf 31%"}, {"frequency_cm-1": 164, "symmetry": "Au", "relative_intensity": null, "raman_active": false, "kinetic_energy": "Hf 97%"}, {"frequency_cm-1": 179, "symmetry": "B3g", "relative_intensity": null, "raman_active": true, "kinetic_energy": "O 69%, Hf 31%"}, {"frequency_cm-1": 199, "symmetry": "B3u (∥ a)", "relative_intensity": 43, "raman_active": false, "kinetic_energy": "O 90%"}, {"frequency_cm-1": 214, "symmetry": "B2g", "relative_intensity": null, "raman_active": true, "kinetic_energy": "Hf 95%"}, {"frequency_cm-1": 251, "symmetry": "B1u (∥ c)", "relative_intensity": 51, "raman_active": false, "kinetic_energy": "Hf 59%, O 41%"}, {"frequency_cm-1": 265, "symmetry": "Ag", "relative_intensity": null, "raman_active": true, "kinetic_energy": "O 96%"}, {"frequency_cm-1": 267, "symmetry": "B2u (∥ b)", "relative_intensity": 77, "raman_active": false, "kinetic_energy": "O 88%"}, {"frequency_cm-1": 286, "symmetry": "B3g", "relative_intensity": null, "raman_active": true, "kinetic_energy": "Hf 72%, O 28%"}, {"frequency_cm-1": 310, "symmetry": "B1g", "relative_intensity": null, "raman_active": true, "kinetic_energy": "O 100%"}, {"frequency_cm-1": 335, "symmetry": "Au", "relative_intensity": null, "raman_active": false, "kinetic_energy": "O 99%"}, {"frequency_cm-1": 339, "symmetry": "B1u (∥ c)", "relative_intensity": 78, "raman_active": false, "kinetic_energy": "O 77%, Hf 23%", "motion": "stretches Hf–O"}, {"frequency_cm-1": 380, "symmetry": "B2g", "relative_intensity": null, "raman_active": true, "kinetic_energy": "O 97%"}, {"frequency_cm-1": 416, "symmetry": "B2u (∥ b)", "relative_intensity": 70, "raman_active": false, "kinetic_energy": "O 97%", "motion": "stretches Hf–O"}, {"frequency_cm-1": 435, "symmetry": "B3g", "relative_intensity": null, "raman_active": true, "kinetic_energy": "O 100%", "motion": "stretches Hf–O"}, {"frequency_cm-1": 437, "symmetry": "Ag", "relative_intensity": null, "raman_active": true, "kinetic_energy": "O 100%", "motion": "stretches Hf–O"}, {"frequency_cm-1": 442, "symmetry": "B3u (∥ a)", "relative_intensity": 100, "raman_active": false, "kinetic_energy": "O 94%", "motion": "stretches Hf–O"}, {"frequency_cm-1": 458, "symmetry": "B1g", "relative_intensity": null, "raman_active": true, "kinetic_energy": "O 98%", "motion": "stretches Hf–O"}, {"frequency_cm-1": 483, "symmetry": "B3u (∥ a)", "relative_intensity": 34, "raman_active": false, "kinetic_energy": "O 99%", "motion": "stretches Hf–O"}, {"frequency_cm-1": 509, "symmetry": "B2g", "relative_intensity": null, "raman_active": true, "kinetic_energy": "O 98%", "motion": "stretches Hf–O"}, {"frequency_cm-1": 530, "symmetry": "B1u (∥ c)", "relative_intensity": 34, "raman_active": false, "kinetic_energy": "O 98%", "motion": "stretches Hf–O"}, {"frequency_cm-1": 545, "symmetry": "Au", "relative_intensity": null, "raman_active": false, "kinetic_energy": "O 98%", "motion": "stretches Hf–O"}, {"frequency_cm-1": 583, "symmetry": "Ag", "relative_intensity": null, "raman_active": true, "kinetic_energy": "O 99%", "motion": "stretches Hf–O"}, {"frequency_cm-1": 608, "symmetry": "B1g", "relative_intensity": null, "raman_active": true, "kinetic_energy": "O 99%", "motion": "stretches Hf–O"}, {"frequency_cm-1": 632, "symmetry": "B3g", "relative_intensity": null, "raman_active": true, "kinetic_energy": "O 98%", "motion": "stretches Hf–O"}, {"frequency_cm-1": 657, "symmetry": "Au", "relative_intensity": null, "raman_active": false, "kinetic_energy": "O 100%", "motion": "stretches Hf–O"}, {"frequency_cm-1": 692, "symmetry": "B2u (∥ b)", "relative_intensity": 3, "raman_active": false, "kinetic_energy": "O 100%", "motion": "stretches Hf–O"}, {"frequency_cm-1": 787, "symmetry": "B2g", "relative_intensity": null, "raman_active": true, "kinetic_energy": "O 99%", "motion": "stretches Hf–O"}]}, "ground_state": {"method": "r²SCAN", "program": "dft", "energy_above_hull_meV_per_atom": 27, "magnetic_order": "none"}, "notes_on_the_results": {"notes": ["The Born charges, as means over directions and each element's atoms, are 5.39 for Hf and −2.70 for O. A line's dipole needn't follow from the mean Born charges, since their principal values run from −3.96 to −1.34 for O.", "The remaining notes are on the crystal's structure and ground state.", "The crystal lies 27 meV per atom above another structure of this formula, a measured one (COD 1528988) in space group P2_1/c."]}, "run_times": {"this_property": ["r²SCAN DFPT Γ-point phonons, permittivity and Born charges with their ground state (12 atoms, 72 k-points, further k-points of its own for the field's response): 20 s on 16 vCPUs (Intel Xeon)."]}}